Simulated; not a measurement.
{"formula": "Ta4PtC2", "space_group": "Cmcm", "property": "Bader charges", "method": {"name": "r²SCAN, with Bader's analysis of the density", "program": "our DFT code", "known_error": "In our tests on over 100 crystals, our DFT code's and VASP's mean charges of an element differed by 0.01 e in the median, and by about 0.3 e at most, in perchlorates, where our DFT code's match a calculation with all the electrons."}, "notes": ["Sites are numbered by element in the order of the structure's list, and are given only where an element's atoms differ by 0.05 e or more.", "A Bader charge is not an oxidation state: in a salt it's usually smaller, and in an alloy it also counts how the atoms share the space.", "Our own script averages the atoms' charges, and gives any maximum of the density on a bond between two like atoms of a non-metal or metalloid to those atoms.", "Electrons between the atoms, as in an electride, count as an atom's unless the density has a maximum there.", "The values leave out spin–orbit coupling."], "structure": {"cell": {"a": 3.228, "b": 10.763, "c": 11.298}, "sites": [["Ta", "4a", 0, 0, 0], ["Ta", "4c", 0, 0.4145, 0.25], ["Ta", "8f", 0, 0.2605, 0.6046], ["Pt", "4c", 0, 0.1093, 0.25], ["C", "8f", 0, 0.3673, 0.0612]], "relaxed_in": "r²SCAN", "starting_structure": "a calculated one from the Alexandria database"}, "values": {"mean_charges_e": {"Ta": 1.52, "Pt": -1.95, "C": -2.07}, "charges_of_unlike_sites_e": {"Ta1": 1.71, "Ta2": 1.29, "Ta3": 1.54}, "mean_basin_volumes_Å3": {"Ta": 13.0, "Pt": 22.6, "C": 11.8}}, "ground_state": {"method": "r²SCAN", "program": "our DFT code", "energy_above_hull_meV_per_atom": 51, "magnetic_order": "none"}, "run_times": {"this_property": ["Our DFT code, r²SCAN single point with Bader charges (14 atoms, 450 k-points): 16 s on 16 vCPUs (AMD EPYC)."]}}